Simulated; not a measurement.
{"formula": "Ba4PtTi2O10", "space_group": "Cmce", "property": "point defect", "of": {"defect": "interstitial H"}, "method": {"name": "r²SCAN supercell at one k-point, searched from several starting structures in PBEsol, relaxed in VASP, given its energies by single points in our DFT code, corrected for its size, and set against HSE06's band edges", "program": "VASP 6.6.1 for the supercells' structures, with our DFT code for their energies, our DFT code for the band edges and the permittivity, and pydefect 0.10.1 for the correction", "known_error": "This sort of defect wasn't checked systematically, but donors' levels deeper than 0.1 eV were 0.4 eV from measured ones on average, and anion vacancies' 0.6 eV; formation energies were 0.5 eV off for Schottky and Frenkel pairs, nearly all in halides, and a like calculation of neutral oxygen vacancies was 0.8 eV off. All those tests but the oxygen vacancies' had VASP's energies for the supercells, and not our DFT code's. The cells weren't relaxed again in our DFT code, which would usually change the energies only slightly. A capture's relaxation and emission peak are more sensitive to that."}, "notes": ["Charges from +1 to −1 were calculated, in a supercell of 102 atoms whose images lie 11.0 Å apart. There, at one mean-value k-point, away from Γ, VASP relaxed twelve defect structures with PBEsol, and then, with r²SCAN, the best at each charge that the defect held. A relaxation stops, often at its first step in the second functional, once it is predicted to gain under 4 meV more in the first or 8 meV in the second, and that gain is counted. One that runs out of steps may have up to 50 meV left. The size correction (after Kumagai and Oba) uses a static permittivity of 17 to 35 by axis.", "The remaining notes are on the crystal's structure and ground state.", "In our tests on compounds of Rh, Ir, Pd, Pt or Au with oxygen or a halogen, the gap in r²SCAN was typically 30 to 50% narrower than HSE06's, which may itself be too wide.", "With spin–orbit coupling a gap in r²SCAN is usually too narrow, so it needn't be nearer the real one than the gap without."], "caution": "Some of these results are doubtful; see the notes after them.", "values": {"host_band_gap_eV": 3.71, "stable_charges": [1, 0, -1], "transition_levels": [{"charges": "+1/0", "above_valence_band_eV": 2.61, "below_conduction_band_eV": 1.1, "kind": "electron localised at the defect"}, {"charges": "0/-1", "above_valence_band_eV": null, "below_conduction_band_eV": null}], "formation_energy_with_fermi_level_at_valence_band_top_eV": {"+1": -1.0, "0": 1.61, "-1": 4.56}, "formation_energy_with_fermi_level_in_mid_gap_eV": 0.85, "growth_for_these_energies": {"favours_the_defect": "most", "chemical_potentials_from_elements_at_0_K_eV": {"H": -1.06}, "in_equilibrium_with": ["elemental Pt", "solid Ba(OH)₂ from the Materials Project", "solid BaTiO₃ from the Materials Project"]}, "unpaired_electrons": {"+1": 0, "0": 1, "-1": 0}, "capture_of_a_carrier": {"charge_before": 0, "captures": "hole", "zero_phonon_line_eV": 2.61, "relaxation_energy_eV": 1.37, "mean_phonon_energy_meV": 53, "huang_rhys_factor": 25.7, "classical_barrier_to_nonradiative_capture_eV": 0.28, "emission_peak_if_radiative_eV": 1.23, "emission_width_at_300_K_eV": 0.72}}, "structure": {"cell": {"a": 5.786, "b": 13.403, "c": 13.134}, "sites": [["Ba", "8f", 0, 0.0306, 0.3593], ["Ba", "8f", 0, 0.2346, 0.1049], ["Pt", "4a", 0, 0, 0], ["Ti", "8f", 0, 0.1368, 0.8444], ["O", "8e", 0.25, 0.3767, 0.25], ["O", "8f", 0, 0.0352, 0.151], ["O", "8f", 0, 0.2302, 0.351], ["O", "16g", 0.2251, 0.1095, 0.9615]], "relaxed_in": "r²SCAN", "starting_structure": "a calculated one from the Materials Project"}, "ground_state": {"method": "r²SCAN", "program": "our DFT code", "energy_above_hull_meV_per_atom": 0, "magnetic_order": "none"}, "notes_on_the_results": {"notes": ["Aligned by the mean electrostatic potential, HSE06's valence-band top lies 0.85 eV below r²SCAN's, and its conduction-band bottom 0.46 eV above r²SCAN's, whose gap is 2.40 eV with the supercell's settings. These values leave out spin–orbit coupling, which narrows the ground state's gap by 0.11 eV. Unless it is said below, a deep level stays put while those edges move, so its depth changes by that edge's shift.", "The formation energies and levels are from single points in our DFT code with r²SCAN, at the same k-point, on the structures that VASP relaxed: the perfect cell's and the defect's at charges of +1, 0 and −1, and also as the trapped electron distorts it. The elements' energies are our DFT code's too, as the chemical potentials are. The structures, the spins, the orbitals that decide which states count and the relaxation that follows a capture are VASP's. So are r²SCAN's own gap and band edges above, and the energy by which the perfect crystal traps a carrier, which therefore compares only roughly with the energies here.", "At the level (+1/0) the electron is localised on and around one Pt (one with 6 O neighbours). Its energy is taken from the orbital that it fills, in the distorted cell with that orbital empty, since r²SCAN would spread it out, and moves with the conduction-band bottom from r²SCAN to HSE06. The level (0/−1) isn't settled, since if the localised electron comes out too deep, it comes out too near the conduction band. The crossing (+1/−1) doesn't depend on that, and lies 2.78 eV above the valence-band top.", "At a charge of +1, it has 1 O at 0.97 Å. At a charge of −1, it has 1 O at 0.97 Å. At a charge of 0 the defect has the localised electron. 49% of its orbital is on one Pt, with 36% in all on two O nearby. The Pt's 6 bonds to O, of 2.01 to 2.07 Å, lengthen by between 0.01 and 0.30 Å.", "From H₂ gas at 1000 K and 1 bar, whatever else that would form, H⁺ costs −1.35 eV with the Fermi level at the valence-band top.", "At a charge of 0 the defect can capture a hole from the valence-band top, which frees 2.61 eV. The atoms then move, by 2.6 amu^½ Å in mass-weighted distance, and give 1.37 eV to phonons, so the emission peaks at 1.23 eV. Of that relaxation, 0.26 eV is the correction for the cell's size, mostly for the ions' polarisation beyond it. The motion and its forces are only those within the cell. By the forces that set off that motion, the phonons' mean energy is 53 meV, and so the Huang–Rhys factor is 26. That makes the band 0.64 eV wide at half its height in the cold, and 0.72 eV at 300 K. The two states' parabolas cross 0.28 eV up, which is the classical barrier to capture without light. Any error in HSE06's gap passes into these energies. Stiff modes rule the phonons' mean energy, so the Huang–Rhys factor is a lower bound. The hole is taken from its band's edge, though by this method it first traps itself in this crystal, by 0.55 eV, which would lower the zero-phonon line by as much. In our tests in GaN, this method's emission peaks were 0.15 to 0.9 eV too low.", "In r²SCAN the lowest state at a charge of −1 came from the proton's own structure, and lies 0.37 eV below the best from the other starting structures. From +1 to that state the H stays bonded to O, and one Pt–O bond lengthens from 2.07 to 2.68 Å.", "H is bonded at −1 as it is at +1, so it isn't a hydride there, and the two electrons are on the host. By this method an electron also traps itself in the perfect crystal, by 0.23 eV, so no more than the rest of its depth binds it to the defect.", "These numbers aren't settled, and are only for information. Counted from the valence-band top, the runs put the level (0/−1) at 2.96 eV.", "H₂ and O₂ are taken as no richer than at 1000 K and 1 bar, and all else is at 0 K. Steam and hydrogen's other gaseous compounds are counted only as solids at 0 K, so in a crystal that hydrogen reduces easily the true formation energy is higher. With the Fermi level less than 1.00 eV above the valence-band top its energy is below zero, so it would form until it had pushed the Fermi level back.", "The charge 0 is stable by only 0.17 eV, which is within this method's error, so it may not be stable at all. Only its likeliest places were calculated, so a lower one may have been missed. Only the nearest neighbours are listed, so longer bonds may be left out. In such a compound of Pt and Ti, HSE06's gap may be too wide as well as too narrow, and the levels' depths err with it. The edges' error also passes into the formation energies of charged states, and of those with a shallow or localised carrier.", "The remaining notes are on the crystal's structure and ground state.", "The ground state's band edges weren't searched for again with spin–orbit coupling, so its gap with that may be too wide."]}, "run_times": {"this_property": ["Our DFT code, HSE06 single point with band energies (34 atoms, 24 k-points, bands at 1 k-point): 3.3 min on 32 vCPUs (AMD EPYC).", "Our DFT code, r²SCAN single point with band energies (34 atoms, 75 k-points, bands at 4 k-points): 15 s on 16 vCPUs (AMD EPYC).", "Our DFT code, r²SCAN DFPT Γ-point phonons, permittivity and Born charges with their ground state (34 atoms, 30 k-points, further k-points of its own for the field's response): 3.3 min on 16 vCPUs (AMD EPYC).", "pydefect, finite-size charge corrections, 18 runs: 2 to 4 s each on 4 vCPUs, summing to 53 s.", "Our DFT code, r²SCAN single point, 5 runs (1 k-point): from 52 s (103 atoms, charged cell) to 1.9 min (103 atoms, spin-polarised) on 4 vCPUs (Intel Xeon), summing to 6.5 min.", "Our DFT code, r²SCAN single point with band energies (34 atoms, 75 k-points, bands at 13 k-points): 86 s on 4 vCPUs (Intel Xeon).", "Its runs, timed or not, include those on the perfect crystal, and any on an element, but not those behind its hull of competing phases."]}}